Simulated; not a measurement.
{"formula": "Hf2Pd2Ge", "space_group": "P4/mbm", "property": "optical response and colour of a metal", "method": {"name": "r²SCAN", "program": "dft", "known_error": "In our tests on 21 metals, its reflectance near 633 nm missed the measured one by 4 percentage points in the median, but by 19 to 28 in copper, TiN and AuAl₂, and in an earlier test by 38 in VN."}, "notes": ["The spectrum is that of independent particles, without local fields or spin–orbit coupling. The free electrons' damping isn't calculated, but taken as 0.1 eV. The transitions between bands are smeared by 0.1 eV, and their lifetimes, which would smooth peaks and dips, are left out.", "A reflectance is a flat surface's at normal incidence, and the colour is that of its mirror reflection in daylight. They and ε are means over polarisations. The film is free-standing and has that mean ε, and the sunlight is AM1.5G. The sphere is far smaller than the wavelength, and a value for a range is a mean over photon energy.", "The lowest plasmon is taken as the first energy at which ε₁ rises through zero with an ε₂ under 2, or under 5 if that zero is sharp. The strongest peak of energy loss can lie far higher. Over 8 eV ε₁ often grazes zero, so the plasmon can be many eV wide, and another zero could have counted. Its energy hasn't been tested against measurement."], "values": {"unscreened_plasma_energy_of_free_electrons_eV": 4.11, "least_unscreened_plasma_energy_over_polarisations_eV": 2.68, "polarisation_of_plasmon_and_onset": "along c", "lowest_plasmon_eV": 9.48, "interband_onset_eV": null, "reflectance_percent": {"450 nm": 54, "550 nm": 57, "633 nm": 58, "650 nm": 58}, "permittivity_at_633_nm": {"ε1": 3.1, "ε2": 24}, "interband_ε2": {"0.5 eV": 33, "0.75 eV": 31, "1 eV": 35, "1.25 eV": 43, "1.5 eV": 33, "2 eV": 24, "3 eV": 19, "5 eV": 8.7}, "colour_CIELAB": {"L*": 80, "a*": 2, "b*": 3, "C*": 3}, "sunlight_absorbed_by_an_opaque_piece_percent": 40, "daylight_through_a_10_nm_film_percent": 20, "width_of_hyperbolic_range_eV": 0.0, "absorption_of_a_small_sphere_in_water_um2_per_um3": {"400 to 700 nm": 12, "700 to 1350 nm": 3.3}, "mean_interband_ε2_from_800_to_2500_nm": 35}, "structure": {"cell": {"a": 7.202, "c": 3.48}, "sites": [["Hf", "4g", 0.1709, 0.6709, 0], ["Pd", "4h", 0.3691, 0.8691, 0.5], ["Ge", "2b", 0, 0, 0.5]], "relaxed_in": "r²SCAN", "starting_structure": "a guess, made by putting other elements into a known structure and scaling its cell"}, "ground_state": {"method": "r²SCAN", "program": "dft", "energy_above_hull_meV_per_atom": 247, "magnetic_order": "none"}, "notes_on_the_results": {"notes": ["The free electrons' plasma energy is 4.11 eV (2.7 across c and 6.0 along c). The plasmon is given for light polarised along c, where the crystal conducts best. That polarisation's ε₁ first rises through zero at 2.59 eV, but with an ε₂ of 10 that is too damped to count as a plasmon. The lowest zero that is sharp, or has little loss, is the plasmon at 9.48 eV.", "Up to 8 eV, the mean ε₂ of the transitions between bands has a local peak of 43 at 1.2 eV. For light polarised along c, the ε₂ of the transitions between bands is already over 1 at 0.3 eV, the lowest energy that is looked at, so no onset is given. A clear window, in which it stays under 1 just above the plasmon, is looked for only where the plasmon lies under 5 eV.", "At 633 nm, by axis, ε is 9.8 + 28i across c and −10 + 18i along c. Depending on the polarisation, it reflects 55% across c and 65% along c, a contrast of 10 points.", "The absorption of a small sphere of it in water has no strong, clear peak between 0.5 and 5 eV, but rises to 58 μm² per μm³ by 5 eV. The sphere's plasmon needs ε₁ near −3.5 and a small ε₂.", "From 0.38 eV to 2.58 eV, ε₁ is negative for one polarisation and positive for another, and that is the widest of several such stretches. But to count as hyperbolic it has to be larger in size than ε₂ in both, and no such range is 0.05 eV wide. Within that stretch it comes nearest at 0.60 eV, where ε is 25 + 33i across c and −74 + 57i along c."]}, "run_times": {"this_property": ["r²SCAN single point with independent-particle optics (10 atoms, 350 k-points, 175-point k-mesh for the optics, 200 bands, k·p interpolation between the k-points): 4.0 min on 4 vCPUs (Intel Xeon)."]}}